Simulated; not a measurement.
{"formula": "Nb2TeSe3", "space_group": "P-6m2", "property": "relaxed structure and formation energy", "method": {"name": "r²SCAN+rVV10", "program": "dft", "known_error": "On layered crystals in our tests, it missed measured formation enthalpies by 0.08 eV per atom and volumes by 1.9% on average. Its competing phases and elements may have used any of our builds. Put on one zero, their energies agreed within 0.13 meV per atom in nine of ten, but about one magnetic run in fifty ended in another state."}, "notes": ["A learned potential took the relaxation's first steps, and DFT finished it. No distortion of lower symmetry was looked for, except any that an order of spins or orbitals brings, so the crystal may be unstable against one.", "The values with spin–orbit coupling rest on a further run, with no atom moved and the spins started along c. All the others leave it out.", "The hull is built from a list of measured and predicted phases of these elements, in the same method. Most of those were relaxed by a learned potential and then loosely by DFT, which in a few left the potential's cell as it was.", "In our tests the cohesive energies of 22 transition metals missed by 0.4 eV per atom on average, and a compound carries its elements' errors in proportion.", "The states at the Fermi level are averaged over about 0.1 eV.", "A label such as Nb1 counts that element's sites, in the structure's order.", "The formation energy is relative to bcc Nb, trigonal Te and trigonal Se.", "r²SCAN+rVV10 can give a metal moments that are too large, or that the real one lacks, and can choose the wrong order."], "caution": "Some of these results are doubtful; see the notes after them.", "values": {"formation_energy_eV_per_atom": -0.873, "energy_above_hull_meV_per_atom": 30, "cohesive_energy_eV_per_atom": 4.9, "band_gap_eV": 0.0, "states_at_fermi_level_per_eV_per_atom": 0.46, "unenhanced_sommerfeld_coefficient_mJ_per_K2_per_mol_of_atoms": 1.09, "density_g_per_cm3": 6.4, "volume_Å3_per_atom": 23.78, "magnetic_order": "ferromagnetic", "kind_of_order_is_decided_in_this_method": false, "net_moment_μB_per_formula_unit": 1.68, "formation_energy_with_spin_orbit_eV_per_atom": -0.873, "band_gap_with_spin_orbit_eV": 0.0, "states_at_fermi_level_with_spin_orbit_per_eV_per_atom": 0.53, "dimensions_of_bonding": 2, "is_polar": false, "nearest_neighbours_Å": {"Nb–Se": 2.62, "Nb–Te": 2.78}, "neighbours": {"Nb1 and Nb3": "6 Se at 2.62 Å and 6 Nb at 3.52 Å [NbSe₆ trigonal prism]", "Nb2": "6 Te at 2.78 Å and 6 Nb at 3.52 Å [NbTe₆ trigonal prism]", "Te": "3 Nb at 2.78 Å", "Se1, Se2 and Se3": "3 Nb at 2.62 Å"}, "lowest_mixture_of_other_formulas": [{"formula": "Nb5Se8", "space_group": "P6_3/mmc", "share_of_atoms": 0.542, "formation_energy_eV_per_atom": -1.054, "structure_is_by_analogy": true}, {"formula": "NbSe2", "space_group": "P6_3/mmc", "share_of_atoms": 0.25, "formation_energy_eV_per_atom": -1.009, "structure_is_from": "the Materials Project"}, {"formula": "NbTe4", "space_group": "P4/ncc", "share_of_atoms": 0.208, "formation_energy_eV_per_atom": -0.385, "structure_is_from": "the Materials Project"}], "energy_above_that_mixture_meV_per_atom": 30}, "structure": {"cell": {"a": 3.519, "c": 26.603}, "sites": [["Nb", "1a", 0, 0, 0], ["Nb", "1b", 0, 0, 0.5], ["Nb", "2h", "1/3", "2/3", 0.2428], ["Te", "2h", "1/3", "2/3", 0.4288], ["Se", "2g", 0, 0, 0.1808], ["Se", "2g", 0, 0, 0.3051], ["Se", "2h", "1/3", "2/3", 0.0622]], "relaxed_in": "r²SCAN+rVV10", "before_relaxation": {"source": "a calculated one from the Alexandria database", "space_group": "P-6m2", "cell": {"a": 3.509, "c": 27.976}, "sites": [["Nb", "1a", 0, 0, 0], ["Nb", "1b", 0, 0, 0.5], ["Nb", "2h", "1/3", "2/3", 0.2437], ["Te", "2h", "1/3", "2/3", 0.4306], ["Se", "2g", 0, 0, 0.1839], ["Se", "2g", 0, 0, 0.3035], ["Se", "2h", "1/3", "2/3", 0.0598]]}}, "notes_on_the_results": {"notes": ["Through their 6 Se, Nb1 and Nb3 each share edges with 6 Nb. Through its 6 Te, Nb2 shares edges with 6 Nb.", "The strongest bonds, judged by their lengths, form layers, and the shortest contact between those is Se–Se at 3.75 Å.", "Another structure of this formula, one from OQMD in space group P3m1, lies 9 meV per atom below the crystal. That structure has a formation energy of −0.883 eV per atom and 23.7 Å³ per atom, and is listed with 6 atoms in its primitive cell. On its own mesh of k-points, that structure's gap is zero in r²SCAN+rVV10 (a full calculation may find another magnetic order, and a gap that differs by about 1 eV).", "The magnetic order is undecided, since the lowest states are too close to rank with confidence."]}, "run_times": {"relaxation_and_ground_state": ["The learned potential PET-MAD, first guess at the structure, which DFT may not use (12 atoms): 12 s on 4 vCPUs (AMD EPYC).", "r²SCAN+rVV10 single point, 2 runs (12 atoms): 11 s (242 k-points, light settings) and 18 s (49 k-points, spin-polarised) on 4 vCPUs (AMD EPYC).", "r²SCAN+rVV10 single point, 12 runs (spin-polarised, light settings): from 13 s (12 atoms, 242 k-points) to 2.8 min (48 atoms, 72 k-points) on 16 vCPUs, summing to 8.7 min.", "r²SCAN+rVV10 relaxation, 4 runs (12 atoms, spin-polarised): from 29 s (392 k-points, 4 steps) to 53 s (242 k-points, 7 steps) on 16 vCPUs (AMD EPYC), summing to 2.5 min.", "r²SCAN+rVV10 single point with band energies (12 atoms, 392 k-points, bands at 104 k-points, spin-polarised): 46 s on 16 vCPUs (AMD EPYC).", "r²SCAN+rVV10 single point with density of states (12 atoms, 128 k-points, 1,024-point k-mesh for the density of states, spin-polarised): 25 s on 16 vCPUs (AMD EPYC).", "r²SCAN+rVV10+SOC single point with density of states (12 atoms, 128 k-points, 1,024-point k-mesh for the density of states): 89 s on 16 vCPUs (AMD EPYC).", "Together these used 3.7 vCPU-hours."]}}